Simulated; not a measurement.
{"material": "amorphous Ta₃₇Hf₃₆Sc₂₇ oxide", "nominal_atomic_percent": {"Hf": 11.8, "O": 67.21, "Sc": 8.85, "Ta": 12.13}, "how_its_cells_were_made": "The learned potential PET-MAD-S 1.6 cooled 6 melts of about 102 atoms (starting temperature 4400 to 4500 K) at 96 to 99 K/ps, with its pressure corrected to DFT's, to 45% of their starting temperature, and then to 300 K in a few ps. VASP, in r²SCAN+rVV10 without spin, then relaxed each glass's atoms and volume at 0 K. Springs kept the hot anions from pairing. So fast a quench leaves more disorder than a real glass has, and the composition may really crystallise or unmix.", "cell": "Number 3 of 6. One cell's values scatter about the glass's.", "atoms_in_the_cell": {"Hf": 12, "O": 70, "Sc": 9, "Ta": 13}, "structure": {"method": "A learned potential's quench, last relaxed in r²SCAN+rVV10 by our DFT code.", "cubic_cell_side_angstrom": 10.996, "positions_angstrom": {"Hf": [[5.06, 10.35, 1.18], [2.08, 4.86, 9.68], [9.23, 3.73, 5.87], [5.81, 4.77, 10.65], [0.46, 7.14, 4.25], [9.7, 6.51, 7.34], [9.75, 4.56, 9.78], [7.2, 6.64, 5.31], [5.2, 10.15, 7.62], [8.5, 9.5, 7.63], [4.47, 0.99, 3.92], [2.27, 10.2, 6.05]], "O": [[5.41, 0.29, 5.63], [0.62, 3.95, 10.96], [3.58, 0.26, 7.84], [5.56, 7.59, 4.47], [7.2, 4.23, 9.33], [9.23, 4.72, 0.76], [0.97, 8.14, 2.42], [5.03, 2.98, 7.49], [5.93, 6.69, 7.1], [3.72, 5.9, 6.32], [9.34, 4.58, 7.74], [9.87, 2.03, 1.21], [4.32, 8.66, 8.68], [10.31, 2.71, 9.16], [4.56, 4.76, 3.61], [7.16, 0.29, 1.11], [8.25, 2.83, 4.28], [8.25, 7.66, 6.7], [7.98, 1.96, 10.01], [7.7, 8.68, 3.96], [6.94, 6.05, 0.77], [8.72, 7.89, 1.05], [3.41, 9.33, 0.78], [0.29, 3.98, 5.29], [1.43, 8.57, 10.42], [9.58, 0.03, 8.39], [1.52, 1.21, 6.96], [3.53, 7.16, 2.48], [6.37, 8.89, 0.84], [5.74, 6.79, 9.84], [2.71, 0.86, 4.7], [2.08, 1.74, 1.06], [1.74, 3.94, 7.93], [1.68, 4.16, 2.41], [8.61, 6.54, 9.55], [7.33, 9.05, 9.18], [6.62, 4.73, 5.45], [9.15, 5.73, 5.45], [5.57, 2.55, 4.5], [4.23, 5.05, 9.31], [4.63, 1.34, 1.93], [4.65, 10.01, 3.22], [10.16, 8.51, 4.94], [6.96, 3.3, 1.49], [4.17, 4.11, 1.02], [2.87, 2.86, 9.81], [0.46, 10.97, 5.1], [7.74, 2.56, 6.94], [2.14, 5.94, 4.2], [1.9, 8.56, 4.91], [0.16, 5.88, 9.22], [6.91, 0.02, 3.69], [1.2, 0.6, 9.48], [0.51, 6.65, 6.41], [7.55, 5.78, 3.3], [2.77, 3.21, 5.69], [6.43, 0.59, 8.32], [2.4, 6.08, 0.53], [4.13, 9.22, 5.9], [10.37, 2.03, 6.36], [0.49, 2.06, 3.4], [10.09, 8.39, 8.15], [9.6, 10.5, 2.71], [1.72, 9.44, 7.78], [6.69, 9.38, 6.47], [2.52, 6.57, 8.48], [8.65, 10.85, 5.84], [5.46, 2.67, 10.25], [4.19, 0.38, 10.56], [10.26, 6.23, 2.91]], "Sc": [[7.24, 1.36, 5.28], [2.59, 10.22, 9.55], [0.95, 7.83, 8.62], [3.07, 2.32, 7.8], [1.8, 5.07, 6.28], [3.58, 7.41, 4.76], [7.95, 9.6, 2.13], [6.67, 3.94, 3.47], [4.74, 4.13, 5.73]], "Ta": [[8.73, 6.13, 1.87], [6.66, 2.48, 8.5], [9.85, 10.25, 4.52], [0.66, 2.78, 1.54], [7.36, 7.63, 10.46], [3.2, 5.26, 2.43], [3.9, 2.18, 0.24], [2.18, 7.93, 1.08], [6.03, 9.5, 4.66], [10.92, 1.27, 8.26], [4.5, 6.75, 8.25], [8.03, 1.92, 0.82], [1.04, 2.17, 5.2]]}}, "density": {"method": "The volume that VASP's r²SCAN+rVV10 gave after the learned potential's quench.", "known_error": "It was 4% from the measured density (root mean square) in 45 oxide glasses and dense films.", "g_per_cm3": 7.52}, "thermal_conductivity": {"method": "Calculated by the harmonic theory of Allen and Feldman, in r²SCAN+rVV10 without spin, by our plane-wave PAW DFT code. That relaxed the cell's atoms again at its volume, to 0.003 eV/Å, and found its force constants by perturbation theory, at 500 eV and Γ. They were interpolated to 4×4×4 wavevectors, with the long-ranged forces of the Born charges. A mode's diffusivity sums its couplings to the others by the heat flux, and we gave that sum's delta function a Gaussian's standard deviation of 1.1 meV, which is four spacings of the lower half of the modes. The modes have Bose–Einstein statistics, and the structure is frozen at every temperature. Anharmonicity, the long free paths of sound waves, any electrons' heat and a film's interfaces are left out.", "known_error": "It usually reads low, and it failed its check on films. For about 55 bulk oxide glasses at room temperature, it gave a median 0.8 of the measured value, and 0.65 to 1.1 for eight in ten. About a quarter of those were measured as diffusivities, which we multiplied by our own heat capacities. For 19 oxide and nitride films the median was 0.8 too, but that range was 0.5 to 1.6, and it predicted the changes between one laboratory's films no better than assuming none. In–Zn and In–Ga–Zn oxides read 0.45 to 0.75, and no oxide of Hf or Zr could be checked. Other temperatures are nearly unchecked, and the cold values can be much lower still, as Si₃N₄'s was at 100 K.", "cautions": ["Some of these results are doubtful; see the notes after them."], "at_300_k_w_per_m_k": 0.789, "along_x_y_and_z_at_300_k_w_per_m_k": [0.8, 0.801, 0.767], "by_temperature_w_per_m_k": {"100 K": 0.381, "150 K": 0.532, "200 K": 0.645, "250 K": 0.729, "300 K": 0.789, "400 K": 0.867, "500 K": 0.912, "600 K": 0.938}, "notes_on_the_results": {"cautions": ["In this cell, some interpolated modes away from Γ are imaginary, and are left out."]}}, "dielectric_response": {"method": "Perturbation theory in r²SCAN+rVV10 by our DFT code, on a shifted 2×2×2 mesh, with the ions' part from the harmonic modes at Γ. One soft mode can dominate that part in a cell.", "known_error": "These weren't themselves checked against measurements. In 356 oxide cells both constants were a median 2% above those of a method in VASP, whose static constant erred by about 25% against measured oxides. That one was 1.6 to 1.8 times too high for five of nine films with much La or Zr, and only 0.4 to 0.6 of the four highest measured constants, those of Nb₂O₅, SrTa₂O₆, LaLuO₃ and a bismuth borate.", "electronic_dielectric_constant": 4.33, "static_dielectric_constant": 20.5, "mean_born_charges_e": {"Hf": 5.19, "O": -2.46, "Sc": 3.9, "Ta": 5.75}}, "run_times": ["r²SCAN+rVV10 relaxation, perturbation theory with a field and Allen–Feldman sums in our DFT code (104 atoms): 800 s on 16 vCPUs (AMD EPYC)."]}